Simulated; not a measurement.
{"formula": "Y2ScZn3", "space_group": "P4/mmm", "property": "orbital make-up of the electronic states", "method": {"name": "r²SCAN, with Löwdin's projections of the states", "program": "our DFT code", "known_error": "In our tests on 61 crystals, our DFT code and VASP agreed within 0.05 eV on a centre and 1 point on a share nine times in ten, but another choice of orbitals often changes a share by 10 to 60% of itself, and typically moves a centre by 0.1 eV, or by 0.3 for an early metal's d and 0.7 for a metal's p."}, "notes": ["Our DFT code projects the states on free atoms' orbitals, made orthogonal by Löwdin's method, and our own script averages over energy, so counts and shares are approximate.", "A shell's centre is the mean energy of the middle 80% of its filled states, over all its element's atoms, and its marks are the means around their 10% and 90% points. Its count includes its share of the bonds, so a formally empty shell has one too.", "In our tests against measurement (in arXiv:1505.05245 and arXiv:2007.11150), r²SCAN put the d states of Zn and Cd 1.6 to 3.2 eV too high.", "Energies are from the Fermi level, and states are counted down to −17 eV. A shell may have gaps between its marks, so its centre is a mean and needn't be a level. Weight in a distant band can pull a mark far out, and the centre too.", "Densities of states are of both spins, and are converged to about 5%, except beside narrow peaks and in dips. Those at the Fermi level are averaged over about 0.1 eV, so beside a steep edge they take in its tail.", "The rest of the states lies in shells that aren't named, such as most elements' outer s, or in no orbital, as between the atoms. Most metals' empty p shells aren't projected on, so their neighbours' counts and shares take in part of that weight.", "The d shells of Y and Sc are wide enough to take in part of the neighbours' states, so their weight in the filled states and at the Fermi level can be too high."], "values": {"filled_shells": {"Y 4d": {"electrons_per_atom": 2.5, "centre_eV": -1.76, "lower_mark_eV": -4.7, "upper_mark_eV": -0.2}, "Sc 3d": {"electrons_per_atom": 2.1, "centre_eV": -1.5, "lower_mark_eV": -4.6, "upper_mark_eV": -0.2}, "Zn 3d": {"electrons_per_atom": 9.9, "centre_eV": -7.2, "lower_mark_eV": -7.3, "upper_mark_eV": -7.0}}, "states_at_the_fermi_level_per_eV_per_atom": 0.89, "mean_states_per_eV_per_atom_in_ranges_from_the_fermi_level": {"−1.5 to 0 eV": 0.69, "−0.3 to 0 eV": 0.74, "0 to 0.3 eV": 0.91, "0 to 1.5 eV": 0.73}, "shares_at_the_fermi_level_percent": {"Y 4d": 53, "Sc 3d": 26, "Zn 3d": 1, "the rest": 20}, "states_at_the_fermi_level_per_eV_per_atom_of_its_element": {"Y 4d": 1.41, "Sc 3d": 1.35, "Zn 3d": 0.022}}, "structure": {"cell": {"a": 3.483, "c": 10.489}, "sites": [["Y", "2g", 0, 0, 0.3261], ["Sc", "1a", 0, 0, 0], ["Zn", "1d", 0.5, 0.5, 0.5], ["Zn", "2h", 0.5, 0.5, 0.145]], "relaxed_in": "r²SCAN", "starting_structure": "a calculated one from the Alexandria database"}, "ground_state": {"method": "r²SCAN", "program": "our DFT code", "energy_above_hull_meV_per_atom": 9, "magnetic_order": "none"}, "notes_on_the_results": {"notes": ["Within 1.5 eV of the Fermi level the density of states, per eV and atom and averaged over about 0.1 eV, is highest (1.23) at the upper end of that range. Within 1.5 eV of the Fermi level it is lowest (0.22) at +0.80 eV."]}, "run_times": {"this_property": ["Our DFT code, r²SCAN single point with density of states (6 atoms, 400 k-points, 2,527-point k-mesh for the density of states): 33 s on 4 vCPUs (AMD EPYC)."]}}